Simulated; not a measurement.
{"formula": "La4RuRh", "space_group": "C2/c", "property": "Bader charges", "method": {"name": "r²SCAN, with Bader's analysis of the density", "program": "our DFT code", "known_error": "In our tests on over 100 crystals, our DFT code's and VASP's mean charges of an element differed by 0.01 e in the median, and by about 0.3 e at most, in perchlorates, where our DFT code's match a calculation with all the electrons."}, "notes": ["Sites are numbered by element in the order of the structure's list, and are given only where an element's atoms differ by 0.05 e or more.", "A Bader charge is not an oxidation state: in a salt it's usually smaller, and in an alloy it also counts how the atoms share the space.", "Our own script averages the atoms' charges, and gives any maximum of the density on a bond between two like atoms of a non-metal or metalloid to those atoms.", "Electrons between the atoms, as in an electride, count as an atom's unless the density has a maximum there."], "structure": {"cell": {"a": 8.54, "b": 15.541, "c": 7.056, "beta": 127.18}, "sites": [["La", "8f", 0.2362, 0.1973, 0.2386], ["La", "8f", 0.2511, 0.0512, 0.7466], ["Ru", "4e", 0, 0.0948, 0.25], ["Rh", "4e", 0, 0.5858, 0.25]], "relaxed_in": "r²SCAN", "starting_structure": "a calculated one from the Alexandria database"}, "values": {"mean_charges_e": {"La": 0.92, "Ru": -1.86, "Rh": -1.84}, "charges_of_unlike_sites_e": {"La1": 0.73, "La2": 1.12}, "mean_basin_volumes_Å3": {"La": 30.4, "Ru": 32.4, "Rh": 32.4}}, "ground_state": {"method": "r²SCAN", "program": "our DFT code", "energy_above_hull_meV_per_atom": 24, "magnetic_order": "none"}, "run_times": {"this_property": ["Our DFT code, r²SCAN single point with Bader charges (12 atoms, 245 k-points): 41 s on 16 vCPUs (Intel Xeon)."]}}